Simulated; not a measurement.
{"film": "amorphous In–Zn oxide (In:Zn = 1:5)", "defect": "an oxygen vacancy", "method": "Plane-wave PAW DFT in VASP 6.6.1, with the potentials In_d, Ga_d_GW, Zn, O and H, at 450 eV, in a periodic amorphous cell of about 72 metal atoms, made self-consistent at the one k-point (¼, ¼, ¼). Each run begins with a rough one in PBEsol, which in a charged cell gives a BRMIX warning, as it starts from neutral atoms. Every run is a single point at a structure that r²SCAN relaxed in our DFT code, in a cell that a learned potential had quenched. A defect's structure is a minimum from a search about one site. It needn't be the lowest there, nor its charge the stable one. The cell has one defect for about 100 O, and a uniform background cancels any charge. Its O are matched to the perfect film's by the least movement, which also names any vacant site, and a distance from the defect is from the nearest of that site and its H. r²SCAN and LAK are meta-GGAs, and HSE06 is a screened hybrid. A shift is a core electron's binding energy, as XPS sees it, less its element's mean in the perfect cell. An initial-state shift has no hole, and is that of the depth of r²SCAN's 1s level, for the metals too. A shift with the hole comes from the cost in total energy of taking an electron from one atom's O 1s, In 3d, Ga 2p or Zn 2p shell and out of the cell, while the valence electrons relax, without spin, and the atoms and the other core electrons are held. That cost less the 1s level's depth is set against its mean over eight O, or two atoms of that metal, drawn at random from the perfect cell, and the difference is added to the initial-state shift. A defect's cell is aligned with the perfect one on the levels of the half of the atoms that lie furthest from the defect. The atoms described are any hydroxyl's O, the nearest metal to any H on metal and, where electrons are trapped, the nearby metal or pair of metals whose spheres gain most s electrons in r²SCAN. Beside an H, those must also match the metals that hold the electrons in our DFT code. If that leaves no O or no metal, the most changed one is added, which is that within 4 Å whose 1s level the defect moves most, up or down. In, Ga and Zn count as bonded to O within 2.65, 2.35 and 2.5 Å, and to H within 2.45, 2.2 and 2.25, and H to O within 1.3.", "film's_making": "The film is modelled by 6 cubic, periodic and stoichiometric cells of 150 atoms, with no surface and no hydrogen of their own. A learned potential cooled each from a melt, at 30 K/ps from 1,900 to 700 K, at no pressure. Most compositions were cooled more slowly, but those like this one then tend to crystallise. 2 more of this film's cells were dropped for beginning to crystallise. r²SCAN relaxed the cells to zero pressure, though a cube keeps a shear stress of about 1 GPa, and aged them: it put a vacancy (neutral, and +2) or a proton at each O, or a hydride beside each metal atom, relaxed, undid that and relaxed again, and kept any form that was over 0.04 eV lower with no O–O or metal–metal bond. A wider search can still find lower ones. A sputtered or ALD film isn't made so, and its structure may differ.", "known_errors": "An initial-state shift can have the wrong sign beside a defect: in our first 450 or so defects, r²SCAN's hole added 0.4 to 1.0 eV at a hydroxyl, and took 0.3 to 1.0 eV from a metal with trapped electrons, 0.2 ± 0.1 from a hydride's metal and 0.1 ± 0.2 from an O beside a vacancy. Beside a charged defect that was alone, with no free carriers, the shifts would be roughly 0.2 eV higher for each positive charge and lower for each negative one, which can be 100% of them, and that isn't added. The few drawn atoms leave the zero of the shifts with a hole unsure by about 0.04 eV, or 8% of a shift of 0.5 eV. In five defects' cells, a cutoff of 600 eV or four k-points moved r²SCAN's shifts by at most 0.01 eV, or 2% of their mean size. Between gases, such shifts were within about 5% of those of PySCF with all electrons, though each metal had only two or three gases. No larger cell was tried, and no second code has repeated a film.", "lab_check": "Against hydroxyls' measured O 1s shifts in eight crystalline hydroxides and oxyhydroxides, r²SCAN's were 14% (0.16 eV) off on average, mostly too small, which passes our bar of 25%. LAK's and HSE06's were 12% off. In amorphous InGaZnO₄, ZnGa₂O₄ and ZnAl₂O₄, seven separations of O 1s from a metal's line, less the same in that metal's own oxide, were 92% (0.23 eV) off in r²SCAN, which misses that bar, though the sources themselves scatter by 0.1 to 0.3 eV. The shifts of metal–metal bonds in GaSe and InSe had the right sign and were 33% too small, but are too few for a test. No shift at a vacancy or a hydride was checked.", "series": "XPS shifts: oxygen vacancies in amorphous In–Zn oxide (In:Zn = 1:5)", "cell": {"name": "cell 4, site 79", "atoms_with_no_defect": "In12 Zn60 O78", "side_Å": 12.29, "film's_density_g/cm³": 5.92}, "charge": "0", "metals_about_the_vacant_site_in_the_perfect_film": "InZn3", "atoms_within_4_Å_of_the_defect_or_described_below,_by_their_numbers_in_this_cell,_xyz_in_Å": "the vacant site: 0.00 0.00 0.00; In 4: 1.05 1.64 0.84; Zn 60: 1.85 -0.99 -0.54; Zn 61: -1.99 -0.87 -1.26; O 108: 1.76 -1.31 1.52; Zn 16: -1.28 -1.52 1.81; O 90: 1.63 0.09 -2.15; O 109: -2.75 -1.18 0.45; Zn 36: -2.14 2.20 -0.07; O 104: -0.83 2.67 1.39; O 115: -2.42 0.90 -1.76; O 117: -1.61 0.07 2.86; O 84: -0.68 -3.08 0.96; O 105: -1.02 -2.09 -2.36; Zn 48: 0.26 -0.83 -3.27; O 129: 1.28 3.01 -0.91; O 86: 1.54 -2.96 -0.83; Zn 25: -0.44 -3.36 -0.95; O 72: 1.20 1.41 3.05; Zn 42: 1.30 -3.22 1.15; Zn 27: -1.23 1.80 -3.00; Zn 43: 1.72 -0.50 3.27; Zn 30: -3.33 0.21 1.73", "about_this_form": ["In r²SCAN this form's highest filled level lies over the conduction edge or within 0.3 eV of it, so in a larger cell the band may take its electrons."], "atoms": [{"line": "O 1s of atom 109", "is": "the most changed O within 4 Å", "neighbours_(and_how_many_O_each_metal_has)": "Zn at 1.90 Å (3 O), Zn at 1.94 Å (4 O), Zn at 1.98 Å (4 O), Zn at 2.03 Å (4 O)", "from_the_defect_Å": 3.02, "in_the_perfect_film": "Zn at 1.91 Å (4 O), Zn at 1.94 Å (4 O), Zn at 1.95 Å (4 O), Zn at 2.11 Å (4 O)", "moved_from_there_Å": 0.1, "initial-state_shift_in_r²SCAN_eV": 0.39, "of_which_the_change_from_the_perfect_film_eV": 0.58, "shift_with_the_hole_eV": {"r²SCAN": 0.42, "LAK": 0.41, "HSE06": 0.43}}, {"line": "In 3d of atom 4", "is": "a metal with a share of the trapped electrons", "neighbours": "O at 2.19, 2.22, 2.23 and 2.23 Å; nearest metal Zn at 3.05 Å", "from_the_defect_Å": 2.12, "in_the_perfect_film": "O at 2.13, 2.14, 2.14, 2.18 and 2.18 Å; nearest metal Zn at 2.95 Å", "moved_from_there_Å": 0.18, "s_electrons_gained_in_r²SCAN": 0.15, "initial-state_shift_in_r²SCAN_eV": 0.1, "of_which_the_change_from_the_perfect_film_eV": 0.04, "shift_with_the_hole_eV": {"r²SCAN": -0.97, "LAK": -1.03, "HSE06": -1.18}}], "other_atoms_within_4_Å": {"columns": "the atom (and its neighbours), its distance from the defect in Å, its initial-state shift in r²SCAN, and the change in that from the perfect film, in eV", "rows": ["Zn 60 (4 O, was 5 O) 2.17 0.43 0.47", "Zn 61 (3 O, was 4 O) 2.51 1.06 0.93", "O 108 (Zn4) 2.67 0.13 0.33", "Zn 16 (4 O) 2.69 0.65 0.56", "O 90 (InZn3) 2.70 0.22 0.18", "Zn 36 (4 O) 3.07 0.27 0.02", "O 104 (In2Zn2) 3.12 0.21 -0.01", "O 115 (Zn4) 3.13 0.57 0.22", "O 117 (In2Zn2) 3.29 0.35 0.06", "O 84 (Zn4) 3.29 0.06 0.23", "O 105 (Zn4) 3.31 0.81 0.27", "Zn 48 (4 O) 3.39 0.10 -0.03", "O 129 (In3Zn) 3.39 -0.21 -0.10", "O 86 (Zn4) 3.44 -0.06 0.07", "Zn 25 (4 O) 3.52 0.22 0.03", "O 72 (In2Zn2) 3.57 0.00 -0.12", "Zn 42 (5 O) 3.66 -0.27 0.10", "Zn 27 (5 O, was 4 O) 3.71 -0.15 -0.03", "Zn 43 (4 O) 3.73 0.18 0.07", "Zn 30 (4 O) 3.76 0.37 0.23"]}, "initial-state_shifts_in_r²SCAN_of_the_cell's_77_O": {"mean_change_from_the_perfect_film_of_the_11_within_4_Å_eV": 0.16, "greatest_eV": {"here": 0.81, "at_the_same_sites_in_the_perfect_film": 0.67}, "number_over_+0.8_eV": {"here": 1, "at_the_same_sites_in_the_perfect_film": 0}}, "mean_seconds_for_one_hole_on_16_vCPUs,_with_the_last_two_starting_from_r²SCAN's_orbitals": {"the start in PBEsol": 164, "r²SCAN": 274, "LAK": 488, "HSE06": 2104}, "run_times": ["r²SCAN ground state, with core levels and field gradients, in VASP, 2 runs (149 to 150 atoms): 372 to 481 s each on 16 vCPUs (AMD EPYC).", "single points with a core hole in r²SCAN, then LAK, then HSE06, in VASP, 2 runs (149 atoms): 2,856 to 3,205 s each on 16 vCPUs (AMD EPYC).", "LAK ground state, with core levels and field gradients, in VASP (149 atoms): 414 s on 16 vCPUs (AMD EPYC).", "HSE06 ground state, with core levels and field gradients, in VASP (149 atoms): 3,111 s on 16 vCPUs (AMD EPYC)."]}